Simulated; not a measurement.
{"formula": "RbLiNpTe3", "space_group": "Cmcm", "property": "magnetic ground state among collinear orders", "method": {"name": "r²SCAN+rVV10", "program": "dft", "known_error": "On compounds of Ce, Yb and the actinides in our tests, it told rightly whether a magnet has a net moment or is an antiferromagnet in 29 of 41, and gave moments to 30 of 43 that have no magnetic order."}, "notes": ["The moments are spins alone, and a site's is that within a sphere whose radius is about 0.4 of its atom's shortest bond.", "The values with spin–orbit coupling rest on a further run, with no atom moved and the spins started along c. All the others leave it out. A small change in an actinide's spin doesn't show that the coupling matters little.", "A partly filled 5f shell has several states in r²SCAN, and a calculation can end in one that is up to 0.1 eV per atom above the lowest, with another gap and another ranking of the magnetic orders.", "The moments on neptunium are the spins alone, without the orbital moment, which opposes the spin and is usually as large or larger. The real moments on neptunium, and their order, may be quite different, or they may vanish.", "The fillings of the 5f orbitals in these states weren't compared, so some of the difference between them may not be a coupling of the spins.", "With moments on an open 5f shell, the gap in r²SCAN+rVV10 was typically one to two thirds of HSE06's in our tests, both without spin–orbit coupling, which may narrow them.", "With spin–orbit coupling a gap in r²SCAN+rVV10 is usually too narrow, so it needn't be nearer the real one than the gap without."], "caution": "Some of these results are doubtful; see the notes after them.", "structure": {"cell": {"a": 4.514, "b": 15.403, "c": 11.692}, "sites": [["Rb", "4c", 0, 0.2552, 0.25], ["Li", "4c", 0, 0.54, 0.25], ["Np", "4a", 0, 0, 0], ["Te", "4c", 0, 0.9408, 0.25], ["Te", "8f", 0, 0.3699, 0.5483]], "relaxed_in": "r²SCAN+rVV10", "starting_structure": "a calculated one from the Open Quantum Materials Database"}, "values": {"magnetic_order": "antiferromagnetic", "kind_of_order_is_decided_in_this_method": true, "net_moment_μB_per_formula_unit": 0.0, "site_moments_μB": {"Np": [3.31, -3.31]}, "with_spin_orbit": {"sizes_of_spin_moments_μB": {"Np": 3.13}}, "without_it_on_the_same_k_points": {"sizes_of_spin_moments_μB": {"Np": 3.31}}, "list_of_orders": [{"order": "the ground state's order (spins opposed in all of the Np–Np pairs at 4.51 Å, all at 5.88 Å and half at 8.00 Å)", "energy_meV_per_magnetic_atom": -98}, {"order": "spins opposed in all of the Np–Np pairs at 4.51 Å, half at 5.88 Å and half at 8.00 Å", "energy_meV_per_magnetic_atom": -96}, {"order": "spins opposed in all of the Np–Np pairs at 4.51 Å, none at 5.88 Å and half at 8.00 Å", "energy_meV_per_magnetic_atom": -93}, {"order": "spins opposed in none of the Np–Np pairs at 4.51 Å, none at 5.88 Å and all at 8.00 Å", "energy_meV_per_magnetic_atom": -3.6}, {"order": "parallel spins", "energy_meV_per_magnetic_atom": 0}]}, "ground_state": {"method": "r²SCAN+rVV10", "program": "dft", "energy_above_hull_meV_per_atom": 36}, "notes_on_the_results": {"notes": ["By their coarse meshes of k-points, the list's energies can be several meV off.", "Spins are opposed in all of the Np–Np pairs at 4.51 Å and in all at 5.85 Å. The spins form alternating (112) layers, 3.5 Å apart. The pairs that Te bridges at over 140° are Np–Te–Np at 5.85 Å (145°), all opposed.", "This is the lowest state found from nine collinear starts. The list's distances and energies, per Np, are from rougher runs with fewer k-points, on the structure relaxed from parallel spins. With the two compared states relaxed and with the full k-points, this state lies 102 meV per Np below parallel spins. The list leaves out further states, from +5.1 up.", "The ground state's band edges weren't searched for again with spin–orbit coupling, so its gap with that may be too wide."]}}